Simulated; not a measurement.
{"formula": "WCrRh6", "space_group": "P-6m2", "property": "magnetic moments under pressure", "method": {"name": "r²SCAN, from cells of slightly less and more volume with the shape and atoms relaxed, at 0 K", "program": "dft", "known_error": "In our tests of r²SCAN on three strongly magnetic metals, the net moment's fall with pressure was within 12% of the measured one in two of them, but three times too small in YFe₂, and in 29 crystals whose d ln m/d ln V was 1 or more, another meta-GGA found no magnetic order in half, and typically differed by a factor of two in the rest."}, "notes": ["The values leave out spin–orbit coupling.", "The remaining notes are on the crystal's structure and ground state.", "r²SCAN puts the magnetic metals Cr, Fe and Co too low in energy beside many of their compounds, so one that has been made can seem unstable, most of all where that element is among its competing phases.", "r²SCAN can give a metal moments that are too large, or that the real one lacks, and can choose the wrong order."], "values": {"log_moment_slope_with_log_volume": 1.63, "hydrostatic_bulk_modulus_GPa": 271}, "structure": {"cell": {"a": 5.438, "c": 4.315}, "sites": [["W", "1a", 0, 0, 0], ["Cr", "1d", "1/3", "2/3", 0.5], ["Rh", "3j", 0.4982, 0.5018, 0], ["Rh", "3k", 0.8327, 0.1673, 0.5]], "relaxed_in": "r²SCAN", "starting_structure": "a calculated one from the Open Quantum Materials Database"}, "ground_state": {"method": "r²SCAN", "program": "dft", "energy_above_hull_meV_per_atom": 9, "magnetic_order": "antiferromagnetic"}, "notes_on_the_results": {"notes": ["With 2% less and more volume (steps of 0.02 in ln V), and the shape and atoms relaxed, in the same magnetic order, the pressure changes by +5.69 and −5.15 GPa, which is a bulk modulus of 271 GPa. Each 1% of volume changes a by 0.35% and c by 0.30%.", "The integral of the spin density's size, which is 0.45 μB per atom, changes by −3.35% when squeezed and by +3.16% when stretched, so d ln m/d ln V is 1.63."]}, "run_times": {"this_property": ["r²SCAN relaxation in a fixed cell, 5 runs (16 atoms, 486 k-points, spin-polarised): from 25 s (1 step) to 42 s (3 steps) on 16 vCPUs (AMD EPYC), summing to 2.8 min."]}}